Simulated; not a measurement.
{"formula": "Y2Fe17N3", "space_group": "R-3m", "property": "electric field gradients and quadrupole couplings", "method": {"name": "r²SCAN", "program": "dft", "known_error": "In our tests on 74 crystals, none a known magnet or with a U, 83 quadrupole couplings lay typically 10% from the measured ones, but small ones can be far off, and in four salts with nearly degenerate d orbitals Fe's Mössbauer splittings were mostly 1.6 to 3 times too large."}, "notes": ["The gradients are for atoms at rest. Vzz is the tensor's principal value of largest size. A coupling is the size of eQVzz/h, for the isotope's tabulated quadrupole moment Q (Stone, IAEA, INDC(NDS)-0833, 2021). A site's number counts its element's sites in the structure's order.", "The gradients are those of the magnetic state, whose order, uneven filling of the orbitals or slight distortion can give a site a gradient or an asymmetry that the structure's symmetry forbids. Where it makes a site's atoms differ, the largest is given. An NQR line leaves out the hyperfine field of that order, which would split it.", "The remaining notes are on the crystal's structure and ground state.", "r²SCAN can give a metal moments that are too large, or that the real one lacks, and can choose the wrong order.", "r²SCAN puts the magnetic metals Cr, Fe and Co too low in energy beside many of their compounds, so this crystal's energy above the hull may be too high."], "caution": "Some of these results are doubtful; see the notes after them.", "values": {"sites": {"Y": {"Vzz_1e21_V_per_m2": 5.31, "asymmetry": 0.0}, "Fe1": {"Vzz_1e21_V_per_m2": 1.14, "asymmetry": 0.0}, "Fe2": {"Vzz_1e21_V_per_m2": 5.54, "asymmetry": 0.16}, "Fe3": {"Vzz_1e21_V_per_m2": -1.69, "asymmetry": 0.64}, "Fe4": {"Vzz_1e21_V_per_m2": 5.31, "asymmetry": 0.55}, "N": {"Vzz_1e21_V_per_m2": -1.68, "asymmetry": 0.09, "Vzz_axis": "at right angles to c", "isotope": "14N", "quadrupole_coupling_size_MHz": 0.831, "highest_NQR_line_MHz": 0.642}}}, "structure": {"cell": {"a": 8.686, "c": 12.593}, "sites": [["Y", "6c", 0, 0, 0.341], ["Fe", "6c", 0, 0, 0.0959], ["Fe", "9d", 0.5, 0, 0.5], ["Fe", "18f", 0.2829, 0, 0], ["Fe", "18h", 0.1625, 0.8375, 0.18], ["N", "9e", 0.5, 0, 0]], "relaxed_in": "r²SCAN", "starting_structure": "a calculated one from the Materials Cloud three-dimensional crystals database, as copied in the data set Massive Atomic Diversity"}, "ground_state": {"method": "r²SCAN", "program": "dft", "energy_above_hull_meV_per_atom": 116, "magnetic_order": "ferromagnetic"}, "notes_on_the_results": {"notes": ["Among the atoms of N, Vzz lies along 3 different directions.", "By Löwdin's projections, N's p orbital along the axis of Vzz holds 1.51 electrons, and the two across it 1.43 each on average. These counts move charge from anions to cations, so they compare only between sites with like neighbours, and to about 0.03 electron. In our tests an imbalance of under 0.2 electron followed the gradient poorly.", "At Y, Fe1, Fe2, Fe3 and Fe4, a coarser mesh of k-points may change the gradient by up to a quarter, or by 0.04 × 10²¹ V/m² where it is small."]}, "run_times": {"this_property": ["r²SCAN single point with electric field gradients, 2 runs (22 atoms, spin-polarised): 59 s (400 k-points) and 2.6 min (864 k-points) on 16 vCPUs (AMD EPYC).", "r²SCAN single point (22 atoms, 400 k-points, spin-polarised): 80 s on 16 vCPUs (AMD EPYC).", "Together these used 79 vCPU-minutes."]}}